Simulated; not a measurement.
{"formula": "NiAl2S4", "space_group": "P4_122", "property": "band gap", "method": {"name": "HSE06, without phonons or spin–orbit coupling", "program": "dft", "known_error": "In our tests on 44 magnetic insulators of 3d metals, HSE06 missed the measured gap, mostly an edge of absorption, by 0.7 eV on average, and was usually too wide."}, "notes": ["Whether the gap is direct is judged in the zone of the magnetic cell, which is twice as large as the crystal's primitive cell and folds its bands.", "HSE06 can open a false gap in a magnetic chalcogenide, pnictide or intermetallic compound of V, Cr, Fe, Co or Ni that is really a metal, or make a real gap far too wide: in one of our tests three times the measured one.", "Excitations within a partly filled d shell can absorb light far below this gap.", "The remaining notes are on the crystal's structure and ground state.", "r²SCAN can choose the wrong magnetic order, or give one to a crystal that really has none."], "structure": {"cell": {"a": 7.008, "c": 9.946}, "sites": [["Ni", "4a", 0, 0.2463, 0], ["Al", "4b", 0.5, 0.2421, 0], ["Al", "4c", 0.2505, 0.2505, 0.375], ["S", "8d", 0.0134, 0.2495, 0.7574], ["S", "8d", 0.2509, 0.4825, 0.9919]], "relaxed_in": "r²SCAN", "starting_structure": "a calculated one from the Open Quantum Materials Database"}, "values": {"band_gap_eV": 2.68, "gap_type": "indirect", "least_direct_gap_eV": 2.82}, "ground_state": {"method": "r²SCAN", "program": "dft", "energy_above_hull_meV_per_atom": 0, "band_gap_eV": 1.56, "magnetic_order": "antiferromagnetic"}, "run_times": {"this_property": ["HSE06 single point with band energies (56 atoms, 8 k-points, bands at 5 k-points, spin-polarised): 1.9 min on 32 vCPUs (AMD EPYC)."]}}